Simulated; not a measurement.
{"formula": "Rh2FeSn", "space_group": "Fm-3m", "property": "Bader charges", "method": {"name": "r²SCAN, with Bader's analysis of the density", "program": "our DFT code", "known_error": "In our tests on over 100 crystals, our DFT code's and VASP's mean charges of an element differed by 0.01 e in the median, and by about 0.3 e at most, in perchlorates, where our DFT code's match a calculation with all the electrons."}, "notes": ["A Bader charge is not an oxidation state: in a salt it's usually smaller, and in an alloy it also counts how the atoms share the space.", "Our own script averages the atoms' charges, and gives any maximum of the density on a bond between two like atoms of a non-metal or metalloid to those atoms.", "Electrons between the atoms, as in an electride, count as an atom's unless the density has a maximum there.", "The values leave out spin–orbit coupling.", "The remaining notes are on the crystal's structure and ground state.", "r²SCAN puts the magnetic metals Cr, Fe and Co too low in energy beside many of their compounds, so one that has been made can seem unstable, most of all where that element is among its competing phases.", "r²SCAN can give a metal moments that are too large, or that the real one lacks, and can choose the wrong order."], "caution": "The crystal's structure or ground state is in some doubt; see the notes after the results.", "structure": {"cell": {"a": 6.215}, "sites": [["Rh", "8c", 0.25, 0.25, 0.25], ["Fe", "4a", 0, 0, 0], ["Sn", "4b", 0.5, 0.5, 0.5]], "relaxed_in": "r²SCAN", "starting_structure": "a calculated one from the Materials Project"}, "values": {"mean_charges_e": {"Rh": -0.7, "Fe": 0.71, "Sn": 0.69}, "mean_basin_volumes_Å3": {"Rh": 17.1, "Fe": 10.9, "Sn": 15.0}}, "ground_state": {"method": "r²SCAN", "program": "our DFT code", "energy_above_hull_meV_per_atom": 53, "magnetic_order": "antiferromagnetic"}, "notes_on_the_results": {"notes": ["The remaining notes are on the crystal's structure and ground state.", "The crystal lies 53 meV per atom above another structure of this formula, one from the Materials Project in space group I4/mmm.", "In its magnetic order, a distortion strains the crystal by up to 1.0% and shifts atoms by up to 0.04 Å, which is averaged out in the structure that is given."]}, "run_times": {"this_property": ["Our DFT code, r²SCAN single point with Bader charges (8 atoms, 2,048 k-points, spin-polarised): 20 s on 16 vCPUs (AMD EPYC)."]}}